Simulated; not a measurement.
{"formula": "LiNbO2", "space_group": "R3m", "property": "Pockels effect", "method": {"name": "r²SCAN perturbation theory for χ⁽²⁾, the Raman tensors, the Born charges and the vibrations at Γ, in a clamped cell at 0 K and at low optical frequency", "program": "The DFT code, with our own scripts for combining those by Veithen, Gonze and Ghosez's formula", "known_error": "In our tests on ten bulk crystals with gaps over 1.5 eV in r²SCAN, a main entry was typically 16% from the measured one and 0.6 to 1.3 times it, but three or four times off against films of AlN and GaN, and other entries were rougher."}, "notes": ["r is in Voigt's notation, with x along a and z along c. Symmetry gives the entries that aren't listed, and all change sign in the inverted crystal.", "Each largest value is over all polarisations of the light and directions of the field. The field's sense, which isn't given, is the one that makes r positive, and its parts' signs follow that.", "A field E changes the refractive index n by −n³rE/2.", "The remaining notes are on the crystal's structure and ground state.", "The gap in r²SCAN is typically 20 to 30% too narrow, by our tests."], "structure": {"cell": {"a": 2.896, "c": 15.904}, "sites": [["Li", "3a", 0, 0, 0], ["Nb", "3a", 0, 0, 0.1717], ["O", "3a", 0, 0, 0.4216], ["O", "3a", 0, 0, 0.5889]], "relaxed_in": "r²SCAN", "starting_structure": "a calculated one from the Alexandria database"}, "values": {"largest_r_pm_per_V": 1.59, "largest_n3r_pm_per_V": 53.5, "largest_n3r_over_the_permittivity_along_the_field_pm_per_V": 2.99, "of_the_largest_r": {"light_polarised": "along a", "field": "at θ = 89° from z and φ = −90° from x", "electrons_part_pm_per_V": 2.48, "ions_part_pm_per_V": -0.89, "clamped_permittivity_along_the_field": 18.1, "vibrations_that_give_most": [{"frequency_cm-1": 448, "part_pm_per_V": -1.03, "kinetic_energy": "76% on O and 23% on Nb"}, {"frequency_cm-1": 190, "part_pm_per_V": 0.15, "kinetic_energy": "93% on Li"}]}, "of_the_largest_n3r_over_the_permittivity": {"light_polarised": "along a", "field": "at θ = 63° from z and φ = −90° from x", "refractive_index": 3.226, "r_pm_per_V": 1.43, "electrons_part_pm_per_V": 2.21, "ions_part_pm_per_V": -0.78, "clamped_permittivity_along_the_field": 16.1, "vibrations_that_give_most": [{"frequency_cm-1": 448, "part_pm_per_V": -0.92, "kinetic_energy": "76% on O and 23% on Nb"}, {"frequency_cm-1": 190, "part_pm_per_V": 0.13, "kinetic_energy": "93% on Li"}]}, "r_pm_per_V": {"r22": 1.59, "r33": -1.02, "r51": 0.03, "r13": 0.02}, "electrons_parts_pm_per_V": {"r22": 2.48, "r33": -0.71, "r51": -0.03, "r13": -0.01}, "ions_parts_pm_per_V": {"r22": -0.89, "r33": -0.31, "r51": 0.06, "r13": 0.03}, "refractive_indices_for_light_polarised": {"across c": 3.226, "along c": 1.914}}, "ground_state": {"method": "r²SCAN", "program": "dft", "energy_above_hull_meV_per_atom": 26, "magnetic_order": "none"}, "notes_on_the_results": {"notes": ["The electrons' response keeps r²SCAN's own gap, which is about 1.9 eV on its k-mesh, though a mesh can miss the band edges. The cell is clamped, as above its acoustic resonances, so the part that a piezoelectric strain adds is left out.", "The product n³r is largest for about the same light and field as r.", "The remaining notes are on the crystal's structure and ground state.", "The crystal lies 26 meV per atom above another structure of this formula, a measured one (COD 1008671) in space group P6_3/mmc."]}, "run_times": {"this_property": ["r²SCAN DFPT Raman tensors and χ⁽²⁾ with their ground state (4 atoms, 8×8×8 k-mesh, 11×11×11 k-mesh for the density and further k-points of its own for the field's response): 34 s on 16 vCPUs (AMD EPYC).", "r²SCAN DFPT Γ-point phonons, permittivity and Born charges with their ground state (4 atoms, 400 k-points, further k-points of its own for the field's response): 21 s on 4 vCPUs (AMD EPYC).", "Together these used 10 vCPU-minutes."]}}